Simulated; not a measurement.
{"material": "amorphous Dy₀.₇Y₀.₃O₁.₅ on GaN", "family": "amorphous insulators on GaN and silicon carbide", "design": {"channel": "GaN", "host": "Dy", "guest": "Y", "share": 0.3, "nitrogen": 0}, "what": "one periodic stack of amorphous Dy₀.₇Y₀.₃O₁.₅ and GaN(0001), with two interfaces", "formula": "Dy28Ga120Y12H18N120O69", "method": "Quenched from the melt with the learned potential PET-MAD, and partly relaxed in r²SCAN (our DFT code) with the channel's inner planes held. The barriers use this stack's line-up, HSE06 edges for the channel, and dielectric-dependent PBE0 edges for the vibrating glass. The channel is two mirrored halves, whose backs are capped with hydrogen and face each other across a gap.", "check_against_measurements": {"summary": "Barriers for holes were compared with 18 photoemission values from three groups, mostly of simple oxides on GaN. A change of insulator within one group's values was 0.63 eV off, against 1.03 eV for predicting no change, but among the metal oxides alone it was hardly better than predicting no change. Barriers for electrons failed the same check (1.6 eV off, no better than no change), and oxynitrides, the interface's own dipole and the other properties are unchecked.", "properties": {"barrier for holes": {"bar": "missed, with an error in a change of 0.63 eV, where 0.5 was allowed and predicting no change gives 1.03", "least_change_taken_as_resolved": "0.65 eV"}}, "failed": {"barrier for electrons": "an error in a change of 1.63 eV, against a bar of 0.50 and 1.60 for predicting no change"}}, "known_limit": "Against 12 measured cases on GaN and SiC, ten of this method's conduction edges were within about 0.8 eV, as often high as low. MgO's was about 3 eV too low, and that of an oxide of Al and Ti 1.5 eV too high. So a change in the barrier for electrons between insulators was no better than predicting none. Where our DFT code holds a lanthanide's 4f shell in the core, it uses pslibrary's PAW files with an added f projector. That projector was set by agreement with VASP, so a repeat in VASP isn't wholly independent.", "caveats": ["The learned potential treated Dy as Y. DFT has Dy with its 4f shell in the core, so the edges leave out any 4f levels.", "By our own rule, a cell is partly crystallised if its cations' strongest Bragg peak is over half a perfect crystal's. Glassy ones have 0.15 to 0.4 of it, and some lie between.", "The hybrid's gaps of these glasses can miss those of real films by about 2 eV either way. Silica's is 9.9 eV against a measured 8.9 (Afanas'ev and Stesmans, 2000), and MgO's barriers on GaN are 2.3 eV for holes and 0.1 for electrons, against a measured 1.2 and 2.8 (Supardan and colleagues, 2019)."], "quench_ps": 13.8, "partly_crystallised": false, "strongest_bragg_peak_of_the_cations": 0.329, "barriers_ev": {"electrons": 0.93, "holes": 1.32}, "r2scan_gap_at_one_k_point_ev": 2.223, "largest_force_left_ev_angstrom": 0.061, "structure_from_learned_potential": {"lattice_angstrom": [[9.567, 5.524, 0.0], [-9.567, 5.524, 0.0], [0.0, 0.0, 45.746]], "sites_fractional": [["Ga", 0.9999, 0.5014, 0.6112], ["Ga", 0.1662, 0.8275, 0.6136], ["Ga", 0.0052, 0.0028, 0.6146], ["Ga", 0.1672, 0.3368, 0.6139], ["Ga", 0.3367, 0.6706, 0.6131], ["Ga", 0.3364, 0.1674, 0.6144], ["Ga", 0.5007, 0.5007, 0.6142], ["Ga", 0.6678, 0.8361, 0.6129], ["Ga", 0.5003, 0.0046, 0.6148], ["Ga", 0.6705, 0.3374, 0.6144], ["Ga", 0.8321, 0.6712, 0.6096], ["Ga", 0.8353, 0.1678, 0.615], ["N", 0.1689, 0.665, 0.5982], ["N", 0.3328, 0.0001, 0.5999], ["N", 0.1704, 0.1706, 0.6005], ["N", 0.334, 0.5009, 0.5995], ["N", 0.5023, 0.8392, 0.5997], ["N", 0.5019, 0.3342, 0.6001], ["N", 0.6618, 0.6678, 0.5983], ["N", 0.8373, 0.0015, 0.6], ["N", 0.6698, 0.17, 0.6002], ["N", 0.8333, 0.5024, 0.5984], ["N", 0.0037, 0.8372, 0.5989], ["N", 0.9999, 0.3325, 0.5994], ["Ga", 0.1673, 0.6668, 0.5562], ["Ga", 0.3335, 0.0001, 0.5572], ["Ga", 0.1674, 0.1673, 0.5573], ["Ga", 0.3334, 0.5, 0.5569], ["Ga", 0.5003, 0.8345, 0.5569], ["Ga", 0.5003, 0.3334, 0.5572], ["Ga", 0.6649, 0.6666, 0.5561], ["Ga", 0.8343, 0.0004, 0.5571], ["Ga", 0.6673, 0.1671, 0.5574], ["Ga", 0.8327, 0.4995, 0.5561], ["Ga", 0.0014, 0.8348, 0.5565], ["Ga", 0.9999, 0.3325, 0.5567], ["N", 0.0, 0.5, 0.5426], ["N", 0.1667, 0.8333, 0.5426], ["N", 0.0, 0.0, 0.5426], ["N", 0.1667, 0.3333, 0.5426], ["N", 0.3333, 0.6667, 0.5426], ["N", 0.3333, 0.1667, 0.5426], ["N", 0.5, 0.5, 0.5426], ["N", 0.6667, 0.8333, 0.5426], ["N", 0.5, 0.0, 0.5426], ["N", 0.6667, 0.3333, 0.5426], ["N", 0.8333, 0.6667, 0.5426], ["N", 0.8333, 0.1667, 0.5426], ["Ga", 0.0, 0.5, 0.4998], ["Ga", 0.1667, 0.8333, 0.4998], ["Ga", 0.0, 0.0, 0.4998], ["Ga", 0.1667, 0.3333, 0.4998], ["Ga", 0.3333, 0.6667, 0.4998], ["Ga", 0.3333, 0.1667, 0.4998], ["Ga", 0.5, 0.5, 0.4998], ["Ga", 0.6667, 0.8333, 0.4998], ["Ga", 0.5, 0.0, 0.4998], ["Ga", 0.6667, 0.3333, 0.4998], ["Ga", 0.8333, 0.6667, 0.4998], ["Ga", 0.8333, 0.1667, 0.4998], ["N", 0.1667, 0.6667, 0.4858], ["N", 0.3333, 1.0, 0.4858], ["N", 0.1667, 0.1667, 0.4858], ["N", 0.3333, 0.5, 0.4858], ["N", 0.5, 0.8333, 0.4858], ["N", 0.5, 0.3333, 0.4858], ["N", 0.6667, 0.6667, 0.4858], ["N", 0.8333, 1.0, 0.4858], ["N", 0.6667, 0.1667, 0.4858], ["N", 0.8333, 0.5, 0.4858], ["N", 0.0, 0.8333, 0.4858], ["N", 1.0, 0.3333, 0.4858], ["Ga", 0.1667, 0.6667, 0.443], ["Ga", 0.3333, 1.0, 0.443], ["Ga", 0.1667, 0.1667, 0.443], ["Ga", 0.3333, 0.5, 0.443], ["Ga", 0.5, 0.8333, 0.443], ["Ga", 0.5, 0.3333, 0.443], ["Ga", 0.6667, 0.6667, 0.443], ["Ga", 0.8333, 1.0, 0.443], ["Ga", 0.6667, 0.1667, 0.443], ["Ga", 0.8333, 0.5, 0.443], ["Ga", 0.0, 0.8333, 0.443], ["Ga", 1.0, 0.3333, 0.443], ["N", 0.0, 0.5, 0.429], ["N", 0.1667, 0.8333, 0.429], ["N", 0.0, 0.0, 0.429], ["N", 0.1667, 0.3333, 0.429], ["N", 0.3333, 0.6667, 0.429], ["N", 0.3333, 0.1667, 0.429], ["N", 0.5, 0.5, 0.429], ["N", 0.6667, 0.8333, 0.429], ["N", 0.5, 0.0, 0.429], ["N", 0.6667, 0.3333, 0.429], ["N", 0.8333, 0.6667, 0.429], ["N", 0.8333, 0.1667, 0.429], ["Ga", 0.0, 0.5, 0.3862], ["Ga", 0.1667, 0.8333, 0.3862], ["Ga", 0.0, 0.0, 0.3862], ["Ga", 0.1667, 0.3333, 0.3862], ["Ga", 0.3333, 0.6667, 0.3862], ["Ga", 0.3333, 0.1667, 0.3862], ["Ga", 0.5, 0.5, 0.3862], ["Ga", 0.6667, 0.8333, 0.3862], ["Ga", 0.5, 0.0, 0.3862], ["Ga", 0.6667, 0.3333, 0.3862], ["Ga", 0.8333, 0.6667, 0.3862], ["Ga", 0.8333, 0.1667, 0.3862], ["N", 0.1667, 0.6667, 0.3722], ["N", 0.3333, 1.0, 0.3722], ["N", 0.1667, 0.1667, 0.3722], ["N", 0.3333, 0.5, 0.3722], ["N", 0.5, 0.8333, 0.3722], ["N", 0.5, 0.3333, 0.3722], ["N", 0.6667, 0.6667, 0.3722], ["N", 0.8333, 1.0, 0.3722], ["N", 0.6667, 0.1667, 0.3722], ["N", 0.8333, 0.5, 0.3722], ["N", 0.0, 0.8333, 0.3722], ["N", 1.0, 0.3333, 0.3722], ["H", 0.3333, 1.0, 0.3499], ["H", 0.1667, 0.1667, 0.3499], ["H", 0.3333, 0.5, 0.3499], ["H", 0.5, 0.8333, 0.3499], ["H", 0.6667, 0.6667, 0.3499], ["H", 0.6667, 0.1667, 0.3499], ["H", 0.8333, 0.5, 0.3499], ["H", 0.0, 0.8333, 0.3499], ["H", 1.0, 0.3333, 0.3499], ["Ga", 0.0081, 0.4974, 0.9979], ["Ga", 0.1651, 0.8343, 0.9972], ["Ga", 0.0053, 0.0109, 0.9995], ["Ga", 0.1825, 0.3383, 0.9996], ["Ga", 0.3387, 0.677, 0.0005], ["Ga", 0.3459, 0.1662, 0.9989], ["Ga", 0.505, 0.504, 0.0015], ["Ga", 0.6734, 0.8286, 0.9994], ["Ga", 0.5039, 0.9975, 0.9984], ["Ga", 0.6714, 0.3372, 0.0099], ["Ga", 0.8371, 0.6632, 0.9993], ["Ga", 0.8306, 0.1659, 0.001], ["N", 0.1654, 0.6685, 0.0134], ["N", 0.3358, 0.9955, 0.0128], ["N", 0.1807, 0.1712, 0.0136], ["N", 0.3392, 0.5082, 0.0144], ["N", 0.5108, 0.8376, 0.0142], ["N", 0.5033, 0.3356, 0.0156], ["N", 0.6739, 0.6656, 0.0149], ["N", 0.8339, 0.001, 0.0141], ["N", 0.6651, 0.1661, 0.0153], ["N", 0.8436, 0.4998, 0.0149], ["N", 0.0004, 0.8374, 0.0124], ["N", 0.0068, 0.3301, 0.0127], ["Ga", 0.1663, 0.6673, 0.056], ["Ga", 0.3332, 0.9986, 0.0558], ["Ga", 0.1686, 0.1673, 0.0563], ["Ga", 0.3336, 0.5013, 0.0568], ["Ga", 0.5018, 0.8339, 0.0565], ["Ga", 0.4978, 0.3332, 0.0582], ["Ga", 0.6679, 0.667, 0.057], ["Ga", 0.8332, 0.9992, 0.0566], ["Ga", 0.6659, 0.1638, 0.0581], ["Ga", 0.8374, 0.5028, 0.0578], ["Ga", 0.0007, 0.8343, 0.0557], ["Ga", 0.0014, 0.3333, 0.056], ["N", 0.0, 0.5, 0.0708], ["N", 0.1667, 0.8333, 0.0708], ["N", 0.0, 0.0, 0.0708], ["N", 0.1667, 0.3333, 0.0708], ["N", 0.3333, 0.6667, 0.0708], ["N", 0.3333, 0.1667, 0.0708], ["N", 0.5, 0.5, 0.0708], ["N", 0.6667, 0.8333, 0.0708], ["N", 0.5, 0.0, 0.0708], ["N", 0.6667, 0.3333, 0.0708], ["N", 0.8333, 0.6667, 0.0708], ["N", 0.8333, 0.1667, 0.0708], ["Ga", 0.0, 0.5, 0.1135], ["Ga", 0.1667, 0.8333, 0.1135], ["Ga", 0.0, 0.0, 0.1135], ["Ga", 0.1667, 0.3333, 0.1135], ["Ga", 0.3333, 0.6667, 0.1135], ["Ga", 0.3333, 0.1667, 0.1135], ["Ga", 0.5, 0.5, 0.1135], ["Ga", 0.6667, 0.8333, 0.1135], ["Ga", 0.5, 0.0, 0.1135], ["Ga", 0.6667, 0.3333, 0.1135], ["Ga", 0.8333, 0.6667, 0.1135], ["Ga", 0.8333, 0.1667, 0.1135], ["N", 0.1667, 0.6667, 0.1275], ["N", 0.3333, 1.0, 0.1275], ["N", 0.1667, 0.1667, 0.1275], ["N", 0.3333, 0.5, 0.1275], ["N", 0.5, 0.8333, 0.1275], ["N", 0.5, 0.3333, 0.1275], ["N", 0.6667, 0.6667, 0.1275], ["N", 0.8333, 1.0, 0.1275], ["N", 0.6667, 0.1667, 0.1275], ["N", 0.8333, 0.5, 0.1275], ["N", 0.0, 0.8333, 0.1275], ["N", 1.0, 0.3333, 0.1275], ["Ga", 0.1667, 0.6667, 0.1703], ["Ga", 0.3333, 1.0, 0.1703], ["Ga", 0.1667, 0.1667, 0.1703], ["Ga", 0.3333, 0.5, 0.1703], ["Ga", 0.5, 0.8333, 0.1703], ["Ga", 0.5, 0.3333, 0.1703], ["Ga", 0.6667, 0.6667, 0.1703], ["Ga", 0.8333, 1.0, 0.1703], ["Ga", 0.6667, 0.1667, 0.1703], ["Ga", 0.8333, 0.5, 0.1703], ["Ga", 0.0, 0.8333, 0.1703], ["Ga", 1.0, 0.3333, 0.1703], ["N", 0.0, 0.5, 0.1843], ["N", 0.1667, 0.8333, 0.1843], ["N", 0.0, 0.0, 0.1843], ["N", 0.1667, 0.3333, 0.1843], ["N", 0.3333, 0.6667, 0.1843], ["N", 0.3333, 0.1667, 0.1843], ["N", 0.5, 0.5, 0.1843], ["N", 0.6667, 0.8333, 0.1843], ["N", 0.5, 0.0, 0.1843], ["N", 0.6667, 0.3333, 0.1843], ["N", 0.8333, 0.6667, 0.1843], ["N", 0.8333, 0.1667, 0.1843], ["Ga", 0.0, 0.5, 0.2271], ["Ga", 0.1667, 0.8333, 0.2271], ["Ga", 0.0, 0.0, 0.2271], ["Ga", 0.1667, 0.3333, 0.2271], ["Ga", 0.3333, 0.6667, 0.2271], ["Ga", 0.3333, 0.1667, 0.2271], ["Ga", 0.5, 0.5, 0.2271], ["Ga", 0.6667, 0.8333, 0.2271], ["Ga", 0.5, 0.0, 0.2271], ["Ga", 0.6667, 0.3333, 0.2271], ["Ga", 0.8333, 0.6667, 0.2271], ["Ga", 0.8333, 0.1667, 0.2271], ["N", 0.1667, 0.6667, 0.2411], ["N", 0.3333, 1.0, 0.2411], ["N", 0.1667, 0.1667, 0.2411], ["N", 0.3333, 0.5, 0.2411], ["N", 0.5, 0.8333, 0.2411], ["N", 0.5, 0.3333, 0.2411], ["N", 0.6667, 0.6667, 0.2411], ["N", 0.8333, 1.0, 0.2411], ["N", 0.6667, 0.1667, 0.2411], ["N", 0.8333, 0.5, 0.2411], ["N", 0.0, 0.8333, 0.2411], ["N", 1.0, 0.3333, 0.2411], ["H", 0.3333, 1.0, 0.2634], ["H", 0.1667, 0.1667, 0.2634], ["H", 0.3333, 0.5, 0.2634], ["H", 0.5, 0.8333, 0.2634], ["H", 0.6667, 0.6667, 0.2634], ["H", 0.6667, 0.1667, 0.2634], ["H", 0.8333, 0.5, 0.2634], ["H", 0.0, 0.8333, 0.2634], ["H", 1.0, 0.3333, 0.2634], ["Y", 0.9971, 0.9528, 0.8047], ["O", 0.0429, 0.5878, 0.7563], ["O", 0.3283, 0.5157, 0.7081], ["Dy", 0.5061, 0.6681, 0.6807], ["O", 0.1299, 0.9285, 0.7706], ["O", 0.8117, 0.676, 0.6491], ["O", 0.357, 0.0191, 0.7154], ["O", 0.3451, 0.7225, 0.9622], ["O", 0.8284, 0.6133, 0.9607], ["O", 0.8668, 0.7918, 0.8341], ["Y", 0.2538, 0.339, 0.8087], ["Dy", 0.5874, 0.4928, 0.7417], ["O", 0.5381, 0.6513, 0.7678], ["O", 0.3422, 0.1666, 0.6559], ["Dy", 0.5805, 0.016, 0.8697], ["O", 0.2173, 0.6791, 0.9072], ["Dy", 0.8525, 0.357, 0.7359], ["Dy", 0.6606, 0.0061, 0.681], ["O", 0.022, 0.0088, 0.6557], ["O", 0.1615, 0.8989, 0.8962], ["O", 0.1603, 0.803, 0.6527], ["O", 0.4874, 0.4948, 0.6546], ["Dy", 0.9982, 0.7624, 0.8636], ["O", 0.2149, 0.364, 0.9586], ["Y", 0.1605, 0.5265, 0.6769], ["Dy", 0.3285, 0.3312, 0.6818], ["O", 0.5275, 0.0122, 0.9582], ["O", 0.1065, 0.3944, 0.9028], ["O", 0.6663, 0.4736, 0.843], ["Dy", 0.4734, 0.4727, 0.8632], ["O", 0.8385, 0.7957, 0.7727], ["O", 0.4572, 0.539, 0.9071], ["Dy", 0.5275, 0.8155, 0.8119], ["O", 0.2459, 0.4219, 0.8522], ["O", 0.9533, 0.3543, 0.8447], ["Dy", 0.3011, 0.0845, 0.8697], ["O", 0.3714, 0.8007, 0.7759], ["O", 0.8827, 0.7612, 0.9079], ["Dy", 0.2619, 0.8796, 0.8042], ["O", 0.5184, 0.6259, 0.8301], ["Dy", 0.611, 0.2197, 0.9342], ["O", 0.1678, 0.1475, 0.7086], ["Y", 0.0043, 0.6431, 0.931], ["O", 0.1551, 0.9562, 0.8349], ["Y", 0.6991, 0.6351, 0.8086], ["Y", 0.336, 0.6161, 0.7513], ["Dy", 0.0526, 0.2295, 0.8707], ["O", 0.6731, 0.9809, 0.7775], ["O", 0.6008, 0.393, 0.9113], ["Y", 0.3427, 0.8871, 0.9279], ["O", 0.4529, 0.0855, 0.9002], ["O", 0.466, 0.3133, 0.7145], ["Dy", 0.677, 0.6276, 0.9316], ["O", 0.4023, 0.1836, 0.9601], ["O", 0.4314, 0.0877, 0.7799], ["Dy", 0.5479, 0.2847, 0.8062], ["O", 0.6653, 0.1616, 0.716], ["O", 0.995, 0.7892, 0.7019], ["O", 0.6813, 0.3567, 0.6549], ["O", 0.3465, 0.6697, 0.6533], ["O", 0.6783, 0.6843, 0.7114], ["Dy", 0.3005, 0.5674, 0.931], ["Dy", 0.1412, 0.5534, 0.8673], ["Dy", 0.7043, 0.9777, 0.9338], ["O", 0.0331, 0.1613, 0.8182], ["Y", 0.0385, 0.9728, 0.9231], ["O", 0.7384, 0.2038, 0.9003], ["O", 0.8504, 0.3091, 0.781], ["O", 0.3868, 0.3209, 0.7748], ["O", 0.6684, 0.8403, 0.6543], ["O", 0.1465, 0.841, 0.9565], ["Dy", 0.7664, 0.3723, 0.8689], ["O", 0.4092, 0.8938, 0.838], ["Dy", 0.7055, 0.848, 0.7447], ["O", 0.6939, 0.8101, 0.9593], ["Dy", 0.3759, 0.3238, 0.9324], ["O", 0.1019, 0.6717, 0.8299], ["O", 0.0105, 0.3643, 0.7078], ["Dy", 0.5046, 0.9936, 0.747], ["O", 0.7978, 0.1767, 0.9614], ["Y", 0.9995, 0.1792, 0.687], ["O", 0.5281, 0.8737, 0.9065], ["O", 0.792, 0.5062, 0.7213], ["Dy", 0.1878, 0.9626, 0.6804], ["Dy", 0.8085, 0.152, 0.8131], ["O", 0.1614, 0.3444, 0.6556], ["O", 0.5117, 0.029, 0.655], ["Dy", 0.0005, 0.268, 0.9404], ["Y", 0.0293, 0.4955, 0.7985], ["O", 0.018, 0.4818, 0.9576], ["O", 0.8382, 0.1515, 0.6551], ["O", 0.9196, 0.0814, 0.9074], ["O", 0.7001, 0.9645, 0.8393], ["Y", 0.9612, 0.7224, 0.7459], ["O", 0.2108, 0.1817, 0.8974], ["O", 0.2088, 0.4813, 0.7862], ["O", 0.9899, 0.4981, 0.6514], ["O", 0.69, 0.4719, 0.78], ["Dy", 0.8508, 0.5446, 0.6744], ["Dy", 0.5312, 0.2001, 0.6838], ["O", 0.6517, 0.2012, 0.836], ["O", 0.5061, 0.4971, 0.9622], ["O", 0.9513, 0.5606, 0.8849], ["O", 0.0118, 0.0702, 0.9618], ["Y", 0.8469, 0.8365, 0.6791], ["Dy", 0.2944, 0.1339, 0.746], ["O", 0.383, 0.2678, 0.8381], ["O", 0.8286, 0.9926, 0.7081], ["O", 0.5204, 0.8332, 0.7178]]}, "structure_after_r2scan": {"lattice_angstrom": [[9.567, 5.524, 0.0], [-9.567, 5.524, 0.0], [0.0, 0.0, 45.746]], "sites_fractional": [["Ga", 0.9975, 0.5, 0.6111], ["Ga", 0.164, 0.8264, 0.6134], ["Ga", 0.0017, 0.0003, 0.6146], ["Ga", 0.1642, 0.3347, 0.6138], ["Ga", 0.3334, 0.6684, 0.6131], ["Ga", 0.3335, 0.1654, 0.6143], ["Ga", 0.4978, 0.4986, 0.6143], ["Ga", 0.6648, 0.834, 0.6129], ["Ga", 0.4974, 0.0031, 0.6146], ["Ga", 0.6672, 0.3351, 0.614], ["Ga", 0.8297, 0.6694, 0.6096], ["Ga", 0.832, 0.1654, 0.6149], ["N", 0.1665, 0.6636, 0.5981], ["N", 0.3306, 0.999, 0.5998], ["N", 0.1675, 0.1686, 0.6006], ["N", 0.3314, 0.4991, 0.5996], ["N", 0.4996, 0.8374, 0.5999], ["N", 0.4991, 0.3325, 0.6001], ["N", 0.6593, 0.6661, 0.5985], ["N", 0.8344, 0.9995, 0.6], ["N", 0.6672, 0.1682, 0.6001], ["N", 0.8307, 0.5008, 0.5984], ["N", 0.0009, 0.8356, 0.5988], ["N", 0.9971, 0.3307, 0.5995], ["Ga", 0.1671, 0.6667, 0.5562], ["Ga", 0.3333, 0.0, 0.5571], ["Ga", 0.167, 0.167, 0.5573], ["Ga", 0.3331, 0.4998, 0.557], ["Ga", 0.4999, 0.8343, 0.557], ["Ga", 0.4999, 0.3333, 0.5572], ["Ga", 0.6646, 0.6664, 0.5562], ["Ga", 0.8339, 0.0001, 0.5572], ["Ga", 0.6669, 0.1668, 0.5573], ["Ga", 0.8326, 0.4994, 0.5561], ["Ga", 0.0011, 0.8346, 0.5565], ["Ga", 0.9995, 0.3323, 0.5568], ["N", 0.0, 0.5, 0.5426], ["N", 0.1667, 0.8333, 0.5426], ["N", 0.0, 0.0, 0.5426], ["N", 0.1667, 0.3333, 0.5426], ["N", 0.3333, 0.6667, 0.5426], ["N", 0.3333, 0.1667, 0.5426], ["N", 0.5, 0.5, 0.5426], ["N", 0.6667, 0.8333, 0.5426], ["N", 0.5, 0.0, 0.5426], ["N", 0.6667, 0.3333, 0.5426], ["N", 0.8333, 0.6667, 0.5426], ["N", 0.8333, 0.1667, 0.5426], ["Ga", 0.0, 0.5, 0.4998], ["Ga", 0.1667, 0.8333, 0.4998], ["Ga", 0.0, 0.0, 0.4998], ["Ga", 0.1667, 0.3333, 0.4998], ["Ga", 0.3333, 0.6667, 0.4998], ["Ga", 0.3333, 0.1667, 0.4998], ["Ga", 0.5, 0.5, 0.4998], ["Ga", 0.6667, 0.8333, 0.4998], ["Ga", 0.5, 0.0, 0.4998], ["Ga", 0.6667, 0.3333, 0.4998], ["Ga", 0.8333, 0.6667, 0.4998], ["Ga", 0.8333, 0.1667, 0.4998], ["N", 0.1667, 0.6667, 0.4858], ["N", 0.3333, 1.0, 0.4858], ["N", 0.1667, 0.1667, 0.4858], ["N", 0.3333, 0.5, 0.4858], ["N", 0.5, 0.8333, 0.4858], ["N", 0.5, 0.3333, 0.4858], ["N", 0.6667, 0.6667, 0.4858], ["N", 0.8333, 1.0, 0.4858], ["N", 0.6667, 0.1667, 0.4858], ["N", 0.8333, 0.5, 0.4858], ["N", 0.0, 0.8333, 0.4858], ["N", 1.0, 0.3333, 0.4858], ["Ga", 0.1667, 0.6667, 0.443], ["Ga", 0.3333, 1.0, 0.443], ["Ga", 0.1667, 0.1667, 0.443], ["Ga", 0.3333, 0.5, 0.443], ["Ga", 0.5, 0.8333, 0.443], ["Ga", 0.5, 0.3333, 0.443], ["Ga", 0.6667, 0.6667, 0.443], ["Ga", 0.8333, 1.0, 0.443], ["Ga", 0.6667, 0.1667, 0.443], ["Ga", 0.8333, 0.5, 0.443], ["Ga", 0.0, 0.8333, 0.443], ["Ga", 1.0, 0.3333, 0.443], ["N", 0.0, 0.5, 0.429], ["N", 0.1667, 0.8333, 0.429], ["N", 0.0, 0.0, 0.429], ["N", 0.1667, 0.3333, 0.429], ["N", 0.3333, 0.6667, 0.429], ["N", 0.3333, 0.1667, 0.429], ["N", 0.5, 0.5, 0.429], ["N", 0.6667, 0.8333, 0.429], ["N", 0.5, 0.0, 0.429], ["N", 0.6667, 0.3333, 0.429], ["N", 0.8333, 0.6667, 0.429], ["N", 0.8333, 0.1667, 0.429], ["Ga", 0.0, 0.5, 0.3862], ["Ga", 0.1667, 0.8333, 0.3862], ["Ga", 0.0, 0.0, 0.3862], ["Ga", 0.1667, 0.3333, 0.3862], ["Ga", 0.3333, 0.6667, 0.3862], ["Ga", 0.3333, 0.1667, 0.3862], ["Ga", 0.5, 0.5, 0.3862], ["Ga", 0.6667, 0.8333, 0.3862], ["Ga", 0.5, 0.0, 0.3862], ["Ga", 0.6667, 0.3333, 0.3862], ["Ga", 0.8333, 0.6667, 0.3862], ["Ga", 0.8333, 0.1667, 0.3862], ["N", 0.1667, 0.6667, 0.3722], ["N", 0.3333, 1.0, 0.3722], ["N", 0.1667, 0.1667, 0.3722], ["N", 0.3333, 0.5, 0.3722], ["N", 0.5, 0.8333, 0.3722], ["N", 0.5, 0.3333, 0.3722], ["N", 0.6667, 0.6667, 0.3722], ["N", 0.8333, 1.0, 0.3722], ["N", 0.6667, 0.1667, 0.3722], ["N", 0.8333, 0.5, 0.3722], ["N", 0.0, 0.8333, 0.3722], ["N", 1.0, 0.3333, 0.3722], ["H", 0.3333, 1.0, 0.3499], ["H", 0.1667, 0.1667, 0.3499], ["H", 0.3333, 0.5, 0.3499], ["H", 0.5, 0.8333, 0.3499], ["H", 0.6667, 0.6667, 0.3499], ["H", 0.6667, 0.1667, 0.3499], ["H", 0.8333, 0.5, 0.3499], ["H", 0.0, 0.8333, 0.3499], ["H", 1.0, 0.3333, 0.3499], ["Ga", 0.0051, 0.4958, 0.9977], ["Ga", 0.1597, 0.8309, 0.9971], ["Ga", 0.0023, 0.0095, 0.9993], ["Ga", 0.1777, 0.3369, 0.9998], ["Ga", 0.3353, 0.676, 0.0002], ["Ga", 0.341, 0.1644, 0.9988], ["Ga", 0.5004, 0.5013, 0.0012], ["Ga", 0.6701, 0.8273, 0.9988], ["Ga", 0.4991, 0.9964, 0.9981], ["Ga", 0.6689, 0.3363, 0.0093], ["Ga", 0.832, 0.6605, 0.9987], ["Ga", 0.8252, 0.1635, 0.0009], ["N", 0.1625, 0.6669, 0.0135], ["N", 0.3311, 0.9936, 0.0126], ["N", 0.177, 0.1702, 0.0137], ["N", 0.3356, 0.5071, 0.0143], ["N", 0.5078, 0.8369, 0.0137], ["N", 0.5002, 0.3335, 0.0154], ["N", 0.6697, 0.664, 0.0145], ["N", 0.8308, 0.9994, 0.0139], ["N", 0.6606, 0.1644, 0.0152], ["N", 0.841, 0.4991, 0.0146], ["N", 0.9958, 0.8352, 0.0122], ["N", 0.0023, 0.3281, 0.0127], ["Ga", 0.166, 0.6672, 0.056], ["Ga", 0.3326, 0.9983, 0.0557], ["Ga", 0.1681, 0.1672, 0.0563], ["Ga", 0.3332, 0.5014, 0.0567], ["Ga", 0.5016, 0.8339, 0.0562], ["Ga", 0.4976, 0.3331, 0.0579], ["Ga", 0.6676, 0.6671, 0.0567], ["Ga", 0.8328, 0.999, 0.0564], ["Ga", 0.6654, 0.1638, 0.0579], ["Ga", 0.8373, 0.5028, 0.0575], ["Ga", 0.9999, 0.834, 0.0555], ["Ga", 0.0009, 0.3331, 0.056], ["N", 0.0, 0.5, 0.0708], ["N", 0.1667, 0.8333, 0.0708], ["N", 0.0, 0.0, 0.0708], ["N", 0.1667, 0.3333, 0.0708], ["N", 0.3333, 0.6667, 0.0708], ["N", 0.3333, 0.1667, 0.0708], ["N", 0.5, 0.5, 0.0708], ["N", 0.6667, 0.8333, 0.0708], ["N", 0.5, 0.0, 0.0708], ["N", 0.6667, 0.3333, 0.0708], ["N", 0.8333, 0.6667, 0.0708], ["N", 0.8333, 0.1667, 0.0708], ["Ga", 0.0, 0.5, 0.1135], ["Ga", 0.1667, 0.8333, 0.1135], ["Ga", 0.0, 0.0, 0.1135], ["Ga", 0.1667, 0.3333, 0.1135], ["Ga", 0.3333, 0.6667, 0.1135], ["Ga", 0.3333, 0.1667, 0.1135], ["Ga", 0.5, 0.5, 0.1135], ["Ga", 0.6667, 0.8333, 0.1135], ["Ga", 0.5, 0.0, 0.1135], ["Ga", 0.6667, 0.3333, 0.1135], ["Ga", 0.8333, 0.6667, 0.1135], ["Ga", 0.8333, 0.1667, 0.1135], ["N", 0.1667, 0.6667, 0.1275], ["N", 0.3333, 1.0, 0.1275], ["N", 0.1667, 0.1667, 0.1275], ["N", 0.3333, 0.5, 0.1275], ["N", 0.5, 0.8333, 0.1275], ["N", 0.5, 0.3333, 0.1275], ["N", 0.6667, 0.6667, 0.1275], ["N", 0.8333, 1.0, 0.1275], ["N", 0.6667, 0.1667, 0.1275], ["N", 0.8333, 0.5, 0.1275], ["N", 0.0, 0.8333, 0.1275], ["N", 1.0, 0.3333, 0.1275], ["Ga", 0.1667, 0.6667, 0.1703], ["Ga", 0.3333, 1.0, 0.1703], ["Ga", 0.1667, 0.1667, 0.1703], ["Ga", 0.3333, 0.5, 0.1703], ["Ga", 0.5, 0.8333, 0.1703], ["Ga", 0.5, 0.3333, 0.1703], ["Ga", 0.6667, 0.6667, 0.1703], ["Ga", 0.8333, 1.0, 0.1703], ["Ga", 0.6667, 0.1667, 0.1703], ["Ga", 0.8333, 0.5, 0.1703], ["Ga", 0.0, 0.8333, 0.1703], ["Ga", 1.0, 0.3333, 0.1703], ["N", 0.0, 0.5, 0.1843], ["N", 0.1667, 0.8333, 0.1843], ["N", 0.0, 0.0, 0.1843], ["N", 0.1667, 0.3333, 0.1843], ["N", 0.3333, 0.6667, 0.1843], ["N", 0.3333, 0.1667, 0.1843], ["N", 0.5, 0.5, 0.1843], ["N", 0.6667, 0.8333, 0.1843], ["N", 0.5, 0.0, 0.1843], ["N", 0.6667, 0.3333, 0.1843], ["N", 0.8333, 0.6667, 0.1843], ["N", 0.8333, 0.1667, 0.1843], ["Ga", 0.0, 0.5, 0.2271], ["Ga", 0.1667, 0.8333, 0.2271], ["Ga", 0.0, 0.0, 0.2271], ["Ga", 0.1667, 0.3333, 0.2271], ["Ga", 0.3333, 0.6667, 0.2271], ["Ga", 0.3333, 0.1667, 0.2271], ["Ga", 0.5, 0.5, 0.2271], ["Ga", 0.6667, 0.8333, 0.2271], ["Ga", 0.5, 0.0, 0.2271], ["Ga", 0.6667, 0.3333, 0.2271], ["Ga", 0.8333, 0.6667, 0.2271], ["Ga", 0.8333, 0.1667, 0.2271], ["N", 0.1667, 0.6667, 0.2411], ["N", 0.3333, 1.0, 0.2411], ["N", 0.1667, 0.1667, 0.2411], ["N", 0.3333, 0.5, 0.2411], ["N", 0.5, 0.8333, 0.2411], ["N", 0.5, 0.3333, 0.2411], ["N", 0.6667, 0.6667, 0.2411], ["N", 0.8333, 1.0, 0.2411], ["N", 0.6667, 0.1667, 0.2411], ["N", 0.8333, 0.5, 0.2411], ["N", 0.0, 0.8333, 0.2411], ["N", 1.0, 0.3333, 0.2411], ["H", 0.3333, 1.0, 0.2634], ["H", 0.1667, 0.1667, 0.2634], ["H", 0.3333, 0.5, 0.2634], ["H", 0.5, 0.8333, 0.2634], ["H", 0.6667, 0.6667, 0.2634], ["H", 0.6667, 0.1667, 0.2634], ["H", 0.8333, 0.5, 0.2634], ["H", 0.0, 0.8333, 0.2634], ["H", 1.0, 0.3333, 0.2634], ["Y", 0.9809, 0.9422, 0.8047], ["O", 0.0231, 0.5747, 0.7563], ["O", 0.32, 0.5076, 0.7081], ["Dy", 0.4973, 0.6627, 0.681], ["O", 0.1141, 0.9186, 0.7703], ["O", 0.8083, 0.671, 0.6491], ["O", 0.3471, 0.013, 0.7153], ["O", 0.3373, 0.7191, 0.9618], ["O", 0.8124, 0.6054, 0.9601], ["O", 0.8505, 0.7795, 0.8333], ["Y", 0.2357, 0.3274, 0.8093], ["Dy", 0.5774, 0.4854, 0.7413], ["O", 0.5256, 0.6424, 0.7677], ["O", 0.3356, 0.1626, 0.6559], ["Dy", 0.5577, 0.0024, 0.8689], ["O", 0.1989, 0.6723, 0.9069], ["Dy", 0.8398, 0.3478, 0.7359], ["Dy", 0.652, 0.0002, 0.6811], ["O", 0.0133, 0.0029, 0.6558], ["O", 0.1405, 0.8892, 0.8961], ["O", 0.1564, 0.8024, 0.6523], ["O", 0.4806, 0.4902, 0.6547], ["Dy", 0.9804, 0.7502, 0.8634], ["O", 0.2045, 0.3606, 0.9589], ["Y", 0.1525, 0.5203, 0.6772], ["Dy", 0.3202, 0.3256, 0.682], ["O", 0.5151, 0.0094, 0.9577], ["O", 0.0863, 0.385, 0.9027], ["O", 0.6471, 0.4604, 0.8425], ["Dy", 0.4575, 0.4621, 0.8636], ["O", 0.823, 0.7838, 0.7725], ["O", 0.4365, 0.5304, 0.9073], ["Dy", 0.5106, 0.8026, 0.8114], ["O", 0.2271, 0.4119, 0.8525], ["O", 0.9328, 0.3429, 0.8449], ["Dy", 0.2793, 0.076, 0.8699], ["O", 0.3545, 0.7888, 0.775], ["O", 0.8632, 0.7505, 0.9069], ["Dy", 0.2445, 0.8676, 0.8038], ["O", 0.501, 0.6126, 0.8299], ["Dy", 0.5887, 0.2126, 0.9327], ["O", 0.1576, 0.1412, 0.7085], ["Y", 0.9884, 0.6349, 0.9305], ["O", 0.1381, 0.9447, 0.8348], ["Y", 0.6815, 0.6222, 0.8084], ["Y", 0.3225, 0.6026, 0.7517], ["Dy", 0.0321, 0.2203, 0.8707], ["O", 0.6565, 0.9698, 0.7777], ["O", 0.5773, 0.3842, 0.9095], ["Y", 0.3262, 0.8793, 0.928], ["O", 0.432, 0.0757, 0.8998], ["O", 0.4527, 0.3037, 0.7151], ["Dy", 0.6593, 0.6213, 0.9311], ["O", 0.3889, 0.1791, 0.9595], ["O", 0.4137, 0.0752, 0.7799], ["Dy", 0.5276, 0.2732, 0.8063], ["O", 0.6533, 0.1519, 0.7161], ["O", 0.9876, 0.7814, 0.7018], ["O", 0.674, 0.3512, 0.6546], ["O", 0.3375, 0.6623, 0.6532], ["O", 0.67, 0.6782, 0.7116], ["Dy", 0.2799, 0.5598, 0.9308], ["Dy", 0.1237, 0.5437, 0.8671], ["Dy", 0.6863, 0.9743, 0.9332], ["O", 0.0134, 0.1495, 0.8187], ["Y", 0.0167, 0.9623, 0.9225], ["O", 0.7143, 0.1898, 0.8994], ["O", 0.8385, 0.2958, 0.7804], ["O", 0.3697, 0.31, 0.7754], ["O", 0.6615, 0.8344, 0.6543], ["O", 0.1331, 0.8304, 0.9566], ["Dy", 0.7492, 0.3601, 0.868], ["O", 0.39, 0.8759, 0.8373], ["Dy", 0.6937, 0.8411, 0.7448], ["O", 0.6854, 0.8089, 0.9584], ["Dy", 0.3571, 0.3175, 0.9322], ["O", 0.0825, 0.6598, 0.8294], ["O", 0.9994, 0.3582, 0.7077], ["Dy", 0.4898, 0.9828, 0.7469], ["O", 0.7882, 0.1718, 0.9615], ["Y", 0.9903, 0.1724, 0.687], ["O", 0.5084, 0.8641, 0.9062], ["O", 0.7758, 0.4941, 0.7209], ["Dy", 0.18, 0.9583, 0.6805], ["Dy", 0.7896, 0.1397, 0.8133], ["O", 0.1535, 0.3387, 0.6556], ["O", 0.5058, 0.0266, 0.6548], ["Dy", 0.9898, 0.2581, 0.9409], ["Y", 0.0124, 0.4832, 0.7982], ["O", 0.0137, 0.4799, 0.9573], ["O", 0.8294, 0.1456, 0.6551], ["O", 0.9003, 0.0737, 0.9079], ["O", 0.6794, 0.9507, 0.8394], ["Y", 0.9477, 0.7136, 0.7458], ["O", 0.1882, 0.1713, 0.8973], ["O", 0.1921, 0.4692, 0.7861], ["O", 0.9854, 0.4951, 0.6512], ["O", 0.674, 0.4584, 0.7799], ["Dy", 0.8428, 0.5361, 0.6744], ["Dy", 0.5238, 0.1958, 0.6841], ["O", 0.6331, 0.188, 0.8353], ["O", 0.4956, 0.4886, 0.9621], ["O", 0.9334, 0.5485, 0.8847], ["O", 0.0099, 0.0676, 0.9615], ["Y", 0.8388, 0.829, 0.6795], ["Dy", 0.281, 0.1251, 0.7461], ["O", 0.365, 0.2585, 0.8383], ["O", 0.8201, 0.9858, 0.7084], ["O", 0.511, 0.8255, 0.7174]]}, "definitions": "The barrier for holes is the channel's valence edge less the insulator's, and that for electrons is the insulator's conduction edge less the channel's. By our own rule, the glass's valence edge passes over one filled level for every 20 anions, which in oxides usually puts it 0.2 to 0.7 eV under the highest, and with nitrogen can put it further. Its conduction edge passes over up to as many empty levels that are spread over fewer than ten atoms.", "run_times": ["r²SCAN and HSE06 on the channel's crystal in our DFT code (4 atoms): 11 s on 16 vCPUs (Intel Xeon).", "melt, quench and vibrations of the glass with PET-MAD, 6 runs (100 atoms): 1,499 to 1,558 s each on 4 vCPUs (AMD EPYC).", "r²SCAN relaxation of the glass in our DFT code, 6 runs (100 atoms): 156 to 472 s each on 16 vCPUs (Intel Xeon).", "levels of the glass in our DFT code, once with HSE06 and twice with dielectric-dependent PBE0, 6 runs (100 atoms): 427 to 939 s each on 16 vCPUs (Intel Xeon).", "melt and quench of the insulator on the channel with PET-MAD, 10 runs (277 atoms): 1,023 to 1,332 s each on 16 vCPUs (AMD EPYC, Intel Xeon).", "r²SCAN relaxation of the stack in our DFT code, 10 runs (367 atoms): 448 to 1,410 s each on 16 vCPUs (Intel Xeon)."]}